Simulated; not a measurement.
{"formula": "PbVO2(PO4)", "space_group": "P2_1/c", "property": "refractive index and optical absorption", "method": {"name": "r²SCAN by independent particles, moved to HSE06's gap, without excitons, local fields, phonons or spin–orbit coupling", "program": "dft", "known_error": "In our tests on 54 crystals with direct gaps over 1.2 eV, it missed the refractive index measured below the gap by 3% on average, while Abbe numbers were about a quarter too high, and absorption near the edge was often only half the measured."}, "notes": ["If p, d or f levels of Pb form a band edge, spin–orbit coupling mixes them, which can brighten a weak or forbidden transition, though not one that parity forbids.", "The onsets share the error of HSE06's gap. In our tests on 25 oxides of early transition metals to which it gave 2 to 4 eV, HSE06 missed the measured gap, mostly an edge of absorption, by 0.4 eV on average, and was usually too wide.", "Coordinates of k are in the reciprocal axes of the conventional cell.", "The remaining notes are on the crystal's structure and ground state.", "In our tests on thirteen oxides of pentavalent V, the gap in r²SCAN was from 13% narrower than the measured one to 30% wider, and more often wider."], "values": {"refractive_index_at_long_wavelengths": 2.1, "electronic_permittivity": 4.4, "refractive_index_at_589_nm": 2.18, "refractive_index_at_589_nm_by_polarisation": {"at 35° from c": 2.08, "at 36° from a": 2.19, "along b": 2.26}, "birefringence_at_long_wavelengths": 0.159, "birefringence_at_589_nm": 0.184, "abbe_number": 18, "onset_of_direct_absorption_at_1_per_μm_eV": 3.74, "onset_above_band_gap_eV": 0.09, "onset_of_direct_absorption_at_10_per_μm_eV": 3.97, "direct_absorption_at_589_nm_per_μm": 0, "efficiency_of_an_ideal_solar_cell_0.5_μm_thick_by_direct_absorption_percent": 0.5}, "structure": {"cell": {"a": 5.578, "b": 9.857, "c": 8.477, "beta": 90.94}, "sites": [["Pb", "4e", 0.1277, 0.1862, 0.4272], ["V", "4e", 0.341, 0.5886, 0.4112], ["P", "4e", 0.341, 0.6091, 0.7867], ["O", "4e", 0.0855, 0.6335, 0.3308], ["O", "4e", 0.1247, 0.5748, 0.8874], ["O", "4e", 0.2599, 0.6607, 0.6201], ["O", "4e", 0.3138, 0.0721, 0.9726], ["O", "4e", 0.4823, 0.0267, 0.2722], ["O", "4e", 0.5004, 0.7197, 0.8623]], "relaxed_in": "r²SCAN", "starting_structure": "a measured one from the Crystallography Open Database"}, "ground_state": {"method": "r²SCAN", "program": "dft", "energy_above_hull_meV_per_atom": 0, "magnetic_order": "none"}, "notes_on_the_results": {"notes": ["Every transition is moved up by 1.07 eV, which makes the least direct gap 3.67 eV, as in HSE06. That is also its band gap, to within 0.02 eV.", "The transition across r²SCAN's least direct gap, at a point near k = (0.17, 0, 0.34), is forbidden or nearly so: its Kane energy 2|p|²/m is under 0.01 eV. The first transition at that point whose mean Kane energy is 1 eV or more lies 2.71 eV higher.", "The polarisations' onsets lie close together: their spread, from where one reaches 1 per μm to where all do, is 0.06 eV.", "Up to 11 eV, the mean ε₂, smoothed by 0.1 eV, has peaks of 4.2 at 4.6 eV, 4.1 at 5.2 eV and 5.5 at 7.9 eV."]}, "run_times": {"this_property": ["HSE06 single point with band energies (36 atoms, 24 k-points, bands at 7 k-points): 45 s on 16 vCPUs (AMD EPYC).", "r²SCAN single point with independent-particle optics (36 atoms, 45 k-points, 259 bands, k·p interpolation between the k-points): 55 s on 16 vCPUs (AMD EPYC).", "r²SCAN single point with independent-particle optics (36 atoms, 45 k-points, 1 k-point for the optics, 75 empty bands): 28 s on 16 vCPUs (AMD EPYC).", "Together these used 34 vCPU-minutes."]}}